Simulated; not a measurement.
{"formula": "EuIr2Ge2", "space_group": "I4/mmm", "property": "Mössbauer parameters", "of": {"nucleus": "193Ir"}, "method": {"name": "r²SCAN", "program": "dft", "known_error": "These runs use the DFT code's usual PAW data, as the ground state did."}, "notes": ["The hyperfine field rests on the calculated magnetic order, leaves out its orbital and dipolar parts, which can be as large, and isn't given as a value. It has hardly been tested at this nucleus, and may be several times off.", "Spin–orbit coupling is left out, which can move the gradients at and beside Eu and Ir. In our tests it moved some heavy elements' by next to nothing, and Bi's in Bi₂Se₃ by over half.", "The gradients are those of the magnetic state, whose order, uneven filling of the orbitals or slight distortion can give a site a gradient or an asymmetry that the structure's symmetry forbids.", "The remaining notes are on the crystal's structure and ground state.", "r²SCAN puts Eu's filled 4f levels too high, which narrows the gap of a compound of divalent Eu or closes it, and its volume can be 5% too small.", "r²SCAN can choose the wrong magnetic order in a metal."], "caution": "The crystal's structure or ground state is in some doubt; see the notes after the results.", "values": {"sites": {"Ir": {"isomer_shift_mm_per_s": -0.69, "quadrupole_splitting_mm_per_s": 0.14, "Vzz_1e21_V_per_m2": 0.91, "asymmetry": 0, "Vzz_axis": "along c", "contact_hyperfine_field_T": null}}}, "structure": {"cell": {"a": 4.175, "c": 10.524}, "sites": [["Eu", "2a", 0, 0, 0], ["Ir", "4d", 0, 0.5, 0.25], ["Ge", "4e", 0, 0, 0.3735]], "relaxed_in": "r²SCAN", "starting_structure": "a calculated one from the Materials Project"}, "ground_state": {"method": "r²SCAN", "program": "dft", "energy_above_hull_meV_per_atom": 0, "magnetic_order": "ferromagnetic", "kind_of_order_is_decided_in_this_method": false}, "notes_on_the_results": {"notes": ["The parameters are for atoms at rest. Velocities are for the γ ray of 73 keV. The splitting has the sign of eQVzz, for the ground level's tabulated quadrupole moment Q of +751 mb (Stone, IAEA, INDC(NDS)-0833, 2021).", "At Ir the calculation gives a contact hyperfine field of −12.7 T, counted as positive along the crystal's net spin moment.", "By Löwdin's projections in the DFT code, Ir's d orbitals hold 8.07 electrons, and dxy + dx²−y² − (dxz + dyz)/2 − dz² is −0.15, with z along the axis of Vzz. These counts move charge from anions to cations, so they compare only between sites with like neighbours, and to about 0.03 electron. A positive imbalance makes Vzz more positive, but uneven p orbitals, which aren't counted, often outweigh it.", "The isomer shift is against Ir metal, from the density at the nucleus by a straight line that is fitted to the measured shifts of 7 sites. So few sites make the known error itself unsure, and five of them are complex ions, which we calculated in salts of our own choice.", "The remaining notes are on the crystal's structure and ground state.", "Learned potentials relaxed some other structures of this formula and put them higher, and DFT didn't calculate them, so one may still be lower.", "The magnetic order is undecided, since the lowest states are too close to rank with confidence.", "Spin–orbit coupling takes the ground state's density of states at the Fermi level from 0.47 to 0.59 per eV per atom."]}, "run_times": {"this_property": ["r²SCAN single point with electric field gradients (5 atoms, 4,608 k-points, spin-polarised): 1.9 min on 4 vCPUs (Intel Xeon).", "r²SCAN single point with electric field gradients on a coarser k-mesh as a check (5 atoms, 2,025 k-points, spin-polarised): 2.0 min on 4 vCPUs (Intel Xeon).", "r²SCAN single point (5 atoms, 972 k-points, spin-polarised): 50 s on 4 vCPUs (AMD EPYC).", "Together these used 19 vCPU-minutes."]}}